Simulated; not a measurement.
{"formula": "Rh4Sn3As", "space_group": "Pm", "property": "Mössbauer parameters", "of": {"nucleus": "119Sn"}, "method": {"name": "r²SCAN", "program": "dft", "known_error": "In our tests its isomer shifts missed 27 measured ones by 0.12 mm/s on average, and its splittings were typically a quarter off, and too large for tin(II)."}, "notes": ["The parameters are for atoms at rest. Velocities are for the γ ray of 23.87 keV. The splitting has the sign of eQVzz, for the excited level's tabulated quadrupole moment Q of −132 mb (Stone, IAEA, INDC(NDS)-0833, 2021). A site's number counts its element's sites in the structure's order.", "The isomer shift is against CaSnO₃ or SnO₂, from the density at the nucleus by a straight line that is fitted to the measured shifts of 27 sites. How well it ranks similar crystals hasn't been tested.", "Spin–orbit coupling is left out, which can move the gradients at and beside Sn. In our tests it moved some heavy elements' by next to nothing, and Bi's in Bi₂Se₃ by over half.", "Where the asymmetry is near 1, the signs and Vzz's axis say little."], "structure": {"cell": {"a": 5.815, "b": 3.752, "c": 6.54, "beta": 90}, "sites": [["Rh", "1a", 0, 0, 0], ["Rh", "1a", 0.4753, 0, 0.9268], ["Rh", "1b", 0.0033, 0.5, 0.4446], ["Rh", "1b", 0.4865, 0.5, 0.5379], ["Sn", "1a", 0.2958, 0, 0.3075], ["Sn", "1a", 0.7875, 0, 0.6406], ["Sn", "1b", 0.6972, 0.5, 0.1455], ["As", "1b", 0.1938, 0.5, 0.807]], "relaxed_in": "r²SCAN", "starting_structure": "a calculated one from the Open Quantum Materials Database"}, "values": {"sites": {"Sn1": {"isomer_shift_mm_per_s": 1.72, "quadrupole_splitting_mm_per_s": 0.61, "Vzz_1e21_V_per_m2": -7.22, "asymmetry": 0.29, "Vzz_axis": "at 19° to its shortest bond (to Rh)"}, "Sn2": {"isomer_shift_mm_per_s": 1.73, "quadrupole_splitting_mm_per_s": -0.88, "Vzz_1e21_V_per_m2": 9.46, "asymmetry": 0.89, "Vzz_axis": "at 84° to its shortest bond (to Rh)"}, "Sn3": {"isomer_shift_mm_per_s": 1.74, "quadrupole_splitting_mm_per_s": 0.79, "Vzz_1e21_V_per_m2": -8.87, "asymmetry": 0.68, "Vzz_axis": "towards a neighbouring Rh"}}, "mean_isomer_shift_mm_per_s": 1.73}, "ground_state": {"method": "r²SCAN", "program": "dft", "energy_above_hull_meV_per_atom": 33, "magnetic_order": "none"}, "notes_on_the_results": {"notes": ["By Löwdin's projections, Sn1's valence shell holds 1.38 s and 2.55 p electrons, of which the p orbital along the axis of Vzz holds 0.90 electrons, and the two across it 0.83 each on average; Sn2's valence shell holds 1.38 s and 2.51 p electrons, of which the p orbital along the axis of Vzz holds 0.78 electrons, and the two across it 0.87 each on average; Sn3's valence shell holds 1.40 s and 2.57 p electrons, of which the p orbital along the axis of Vzz holds 0.91 electrons, and the two across it 0.83 each on average. These counts move charge from anions to cations, so they compare only between sites with like neighbours, and to about 0.03 electron. In our tests an imbalance of under 0.2 electron followed the gradient poorly. In a few test crystals an s electron was worth about +3.6 mm/s of shift, and a p electron −0.4."]}, "run_times": {"this_property": ["r²SCAN single point with electric field gradients, 2 runs (8 atoms): 38 s (1,260 k-points) and 67 s (2,700 k-points) on 16 vCPUs (AMD EPYC).", "r²SCAN single point (8 atoms, 616 k-points): 26 s on 16 vCPUs (AMD EPYC).", "Together these used 35 vCPU-minutes."]}}